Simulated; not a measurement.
{"formula": "Rb4SrMn3F12", "space_group": "Im-3m", "property": "effective masses", "method": {"name": "r²SCAN+U without spin–orbit coupling or phonons, as the bare bands' conductivity masses, averaged over each edge's carriers at 300 K", "program": "The DFT code and BoltzTraP2 26.3.1"}, "notes": ["The distance to the next band is the least at one k-point, among the states within 0.1 eV of the edge.", "The moments are held in their order, which a real crystal may have lost at 300 K. Another order, even of nearly the same energy, can halve or double a heavy mass.", "The calculated cell is nearly 8 copies of a smaller one. That folds the bands, so the next band can be the same one, brought from another wavevector.", "These masses can depend strongly on the U, and with the same U two codes differed by a quarter in one of our tests. Real carriers in such a crystal may hop as small polarons, which are left out.", "The remaining notes are on the crystal's structure and ground state.", "In our tests on five chlorides and bromides, the gap in r²SCAN with a U was up to 1.5 eV too narrow. We have tested no fluoride, whose gap may be several eV too narrow.", "r²SCAN+U can choose the wrong magnetic order, or give one to a crystal that really has none."], "caution": "Some of these results are doubtful; see the notes after them.", "values": {"electron_mass_mₑ": 0.5, "electron_density_of_states_mass_mₑ": 0.5, "effective_density_of_conduction_states_at_300_K_per_cm3": 8.8e+18, "distance_to_the_next_conduction_band_of_its_spin_eV": 1.47, "hole_mass_mₑ": 4.9, "hole_density_of_states_mass_mₑ": 11, "effective_density_of_valence_states_at_300_K_per_cm3": 8.9e+20, "distance_to_the_next_valence_band_of_its_spin_eV": 0.0}, "structure": {"cell": {"a": 8.725}, "sites": [["Rb", "8c", 0.25, 0.25, 0.25], ["Sr", "2a", 0, 0, 0], ["Mn", "6b", 0, 0.5, 0.5], ["F", "12d", 0.25, 0, 0.5], ["F", "12e", 0.2661, 0, 0]], "relaxed_in": "r²SCAN+U (U = 1.7 eV on Mn)", "starting_structure": "a calculated one from the Alexandria database"}, "ground_state": {"method": "r²SCAN+U", "program": "dft", "energy_above_hull_meV_per_atom": 33, "magnetic_order": "antiferromagnetic"}, "notes_on_the_results": {"notes": ["Three bands of one spin meet at the valence top, to within 5 meV."], "on_the_method": {"known_error": "We have no test on magnets or on bands as narrow as its holes', whose masses depend strongly on the functional and the U, and whose real carriers often hop as small polarons."}}, "run_times": {"this_property": ["r²SCAN+U single point with band energies, 7 runs (40 atoms, 54 k-points, spin-polarised): from 33 s (bands at 21 k-points) to 3.6 min (bands at 160 k-points) on 16 vCPUs (Intel Xeon), summing to 16 min.", "BoltzTraP2, band interpolation and Boltzmann transport (40 atoms, 14 bands, 77 irreducible k-points): 4 s on 4 vCPUs (AMD EPYC).", "Together these used 4.3 vCPU-hours."]}}